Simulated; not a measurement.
{"formula": "Ba2MgAg3Sb4", "space_group": "P-4m2", "property": "relaxed structure and formation energy", "method": {"name": "r²SCAN+rVV10", "program": "dft"}, "notes": ["A learned potential took the relaxation's first steps, and DFT finished it. No distortion of lower symmetry was looked for, except any that an order of spins or orbitals brings, so the crystal may be unstable against one.", "The values with spin–orbit coupling rest on a further run, with no atom moved. All the others leave it out.", "The hull is built from a list of measured and predicted phases of these elements, in the same method. Most of those were relaxed by a learned potential and then loosely by DFT, which in a few left the potential's cell as it was.", "In our tests the cohesive energies of 22 transition metals missed by 0.4 eV per atom on average, and a compound carries its elements' errors in proportion.", "The states at the Fermi level are averaged over about 0.1 eV.", "A label such as Ag1 counts that element's sites, in the structure's order.", "The formation energy is relative to bcc Ba, hcp Mg, fcc Ag and rhombohedral Sb.", "Our list of phases has no other structure of this formula, so none was compared."], "structure": {"cell": {"a": 4.832, "c": 11.725}, "sites": [["Ba", "2g", 0, 0.5, 0.2577], ["Mg", "1a", 0, 0, 0], ["Ag", "1b", 0.5, 0.5, 0], ["Ag", "2g", 0, 0.5, 0.6303], ["Sb", "1c", 0.5, 0.5, 0.5], ["Sb", "1d", 0, 0, 0.5], ["Sb", "2g", 0, 0.5, 0.8639]], "relaxed_in": "r²SCAN+rVV10", "before_relaxation": {"source": "a calculated one from the Alexandria database", "space_group": "P-4m2", "cell": {"a": 4.885, "c": 11.903}, "sites": [["Ba", "2g", 0, 0.5, 0.2569], ["Mg", "1a", 0, 0, 0], ["Ag", "1b", 0.5, 0.5, 0], ["Ag", "2g", 0, 0.5, 0.6308], ["Sb", "1c", 0.5, 0.5, 0.5], ["Sb", "1d", 0, 0, 0.5], ["Sb", "2g", 0, 0.5, 0.8637]]}}, "values": {"formation_energy_eV_per_atom": -0.67, "energy_above_hull_meV_per_atom": 7, "cohesive_energy_eV_per_atom": 3.37, "band_gap_eV": 0.0, "states_at_fermi_level_per_eV_per_atom": 0.1, "unenhanced_sommerfeld_coefficient_mJ_per_K2_per_mol_of_atoms": 0.24, "density_g_per_cm3": 6.73, "volume_Å3_per_atom": 27.38, "magnetic_order": "none", "formation_energy_with_spin_orbit_eV_per_atom": -0.671, "band_gap_with_spin_orbit_eV": 0.0, "states_at_fermi_level_with_spin_orbit_per_eV_per_atom": 0.1, "dimensions_of_bonding": 3, "is_polar": false, "nearest_neighbours_Å": {"Ag–Sb": 2.74, "Mg–Sb": 2.9, "Ba–Ag": 3.66}, "neighbours": {"Ba": "6 Ag (4 at 3.66 and 2 at 3.87 Å), 8 Sb (4 at 3.70 and 4 at 3.73 Å) and 2 Mg at 3.87 Å", "Mg": "4 Sb at 2.90 Å, 4 Ag at 3.42 Å and 4 Ba at 3.87 Å", "Ag1": "4 Sb at 2.90 Å, 4 Mg at 3.42 Å and 4 Ba at 3.87 Å", "Ag2": "5 Sb (1 at 2.74 and 4 at 2.86 Å) and 4 Ba at 3.66 Å", "Sb1 and Sb2": "4 Ag at 2.86 Å, 4 Sb at 3.42 Å and 4 Ba at 3.73 Å [distorted cuboctahedron]", "Sb3": "3 Ag (1 at 2.74 and 2 at 2.90 Å), 2 Mg at 2.90 Å and 4 Ba at 3.70 Å"}, "lowest_mixture_of_other_formulas": [{"formula": "BaAg2Sb2", "space_group": "C2/m", "share_of_atoms": 0.75, "formation_energy_eV_per_atom": -0.583, "structure_is_from": "our own calculations"}, {"formula": "BaMg2Sb2", "space_group": "P-3m1", "share_of_atoms": 0.25, "formation_energy_eV_per_atom": -0.958, "structure_is_from": "the Materials Project"}], "energy_above_that_mixture_meV_per_atom": 7}, "notes_on_the_results": {"notes": ["No lower state came from starting with parallel spins."], "on_the_method": {"known_error": "On compounds with a large volume per atom in our tests, it missed measured formation enthalpies by 0.06 eV per atom and volumes by 1.7% on average. Its competing phases and elements may have used any of our builds. Put on one zero, their energies agreed within 0.13 meV per atom in nine of ten, but about one magnetic run in fifty ended in another state."}}, "run_times": {"relaxation_and_ground_state": ["The learned potential PET-MAD, first guess at the structure, which DFT may not use (10 atoms): 13 s on 4 vCPUs (Intel Xeon).", "r²SCAN+rVV10 single point, 5 runs (10 atoms): from 16 s (150 k-points, light settings) to 29 s (150 k-points, spin-polarised, light settings) on 4 vCPUs (AMD EPYC), summing to 1.9 min.", "r²SCAN+rVV10 relaxation (10 atoms, 128 k-points, 5 steps): 14 s on 16 vCPUs (AMD EPYC).", "r²SCAN+rVV10 single point with band energies (10 atoms, 192 k-points, bands at 104 k-points): 20 s on 16 vCPUs (AMD EPYC).", "r²SCAN+rVV10 single point with density of states (10 atoms, 72 k-points, 576-point k-mesh for the density of states): 14 s on 16 vCPUs (AMD EPYC).", "r²SCAN+rVV10+SOC single point with density of states (10 atoms, 72 k-points, 576-point k-mesh for the density of states): 34 s on 16 vCPUs (AMD EPYC).", "Together these used 31 vCPU-minutes."]}}